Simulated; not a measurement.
{"formula": "KGdCdTe3", "space_group": "Cmcm", "property": "effective masses", "method": {"name": "r²SCAN+rVV10 without spin–orbit coupling or phonons, as the bare bands' conductivity masses, averaged over each edge's carriers at 300 K", "program": "The DFT code and BoltzTraP2 26.3.1"}, "notes": ["A carrier's mass is the harmonic mean over directions.", "The distance to the next band is the least at one k-point, among the states within 0.1 eV of the edge.", "Spin–orbit coupling on its heavy atoms can change the masses markedly.", "The moments are held in their order, which a real crystal may have lost at 300 K. Another order, even of nearly the same energy, can halve or double a heavy mass.", "Values are capped at 50 mₑ. A heavier mass is only rough, and the interpolation's noise can make it far too light.", "The remaining notes are on the crystal's structure and ground state.", "The gap in r²SCAN+rVV10 is typically 20 to 30% too narrow, by our tests.", "With spin–orbit coupling a gap in r²SCAN+rVV10 is usually too narrow, so it needn't be nearer the real one than the gap without.", "r²SCAN+rVV10 can choose the wrong magnetic order, or give one to a crystal that really has none."], "caution": "Some of these results are doubtful; see the notes after them.", "values": {"electron_mass_mₑ": 37, "electron_masses_by_direction_mₑ": {"along c": 22, "along a": 31, "along b": "over 50"}, "electron_density_of_states_mass_mₑ": 24, "effective_density_of_conduction_states_at_300_K_per_cm3": 3e+21, "distance_to_the_next_conduction_band_of_its_spin_eV": 0.0, "hole_mass_mₑ": 0.57, "hole_masses_by_direction_mₑ": {"along a": 0.24, "along c": 1.7, "along b": 1.7}, "hole_density_of_states_mass_mₑ": 0.85, "effective_density_of_valence_states_at_300_K_per_cm3": 2e+19, "distance_to_the_next_valence_band_of_its_spin_eV": 0.04}, "structure": {"cell": {"a": 4.486, "b": 15.489, "c": 11.783}, "sites": [["K", "4c", 0, 0.2451, 0.25], ["Gd", "4a", 0, 0, 0], ["Cd", "4c", 0, 0.5357, 0.25], ["Te", "4c", 0, 0.9221, 0.25], ["Te", "8f", 0, 0.365, 0.5527]], "relaxed_in": "r²SCAN+rVV10", "starting_structure": "a calculated one from the Alexandria database"}, "ground_state": {"method": "r²SCAN+rVV10", "program": "dft", "energy_above_hull_meV_per_atom": 18, "magnetic_order": "antiferromagnetic"}, "notes_on_the_results": {"notes": ["Electrons: 21.8 mₑ along c, 31.2 along a and 330 along b, with a harmonic mean of 37.0. Their density-of-states mass, with all bands and valleys, is 24.2 mₑ. Two bands of one spin meet at the edge, to within 5 meV.", "The conduction bottom is probably gadolinium's empty 4f level, as it chiefly was in 161 of the 162 similar crystals with such heavy electrons whose edges we analysed. The electrons' masses then depend strongly on where that level falls, and in one repeat a second code's was nearly three times as heavy.", "The magnetic cell is twice as large as the crystal's primitive cell. That folds the bands, so the next band can be the same one, brought from another wavevector.", "The remaining notes are on the crystal's structure and ground state.", "The ground state's band edges weren't searched for again with spin–orbit coupling, so its gap with that may be too wide."], "on_the_method": {"known_error": "We have no test on magnets or on bands as narrow as its electrons', whose masses depend strongly on the functional, and whose real carriers often hop as small polarons."}}, "run_times": {"this_property": ["r²SCAN+rVV10 single point with band energies, 6 runs (24 atoms, 72 k-points, spin-polarised): from 1.9 min (bands at 188 k-points) to 7.7 min (bands at 320 k-points) on 16 vCPUs, summing to 26 min.", "BoltzTraP2, band interpolation and Boltzmann transport (24 atoms, 46 bands, 694 irreducible k-points): 20 s on 4 vCPUs (AMD EPYC).", "Together these used 7.0 vCPU-hours."]}}